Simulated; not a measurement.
{"formula": "NbRh3", "space_group": "Pm-3m", "property": "relaxed structure and ground state", "method": {"name": "B3LYP", "program": "dft", "in_general": "The crystal is relaxed with density functional theory in a plane-wave PAW code, using B3LYP, a hybrid functional that was fitted to molecules, with a fifth of exact exchange, with spin. DFT starts from a learned potential's guess (PET-MAD or PET-OMat) where that lies near the starting structure, and from the starting structure too where the guess goes far. A few collinear magnetic orders are tried wherever a moment survives, and the relaxation keeps the starting symmetry unless such an order lowers it. All this is at 0 K, for perfectly ordered crystals, without zero-point energy, spin–orbit coupling, a Hubbard U or long-range dispersion forces. Here r²SCAN relaxes each crystal first and searches its magnetic orders. B3LYP then relaxes it again on a coarser k-mesh, and its energy is corrected to the usual mesh by the change that r²SCAN shows between the two. In HSE06, where we tested it, that leaves an error of about 2 meV per atom in an insulator, and up to 20 in a metal. Where both functionals give a crystal no moments and a gap of over 0.15 eV, and r²SCAN shows that the coarser mesh displaces its structure, that is corrected in the same way."}, "notes": ["B3LYP began from r²SCAN's result, and ran on a coarser k-mesh. Its energy is corrected to the usual mesh by the change that r²SCAN shows between the two, which in a metal leaves it uncertain by 5 to 20 meV per atom."], "structure": {"cell": {"a": 3.903}, "sites": [["Nb", "1a", 0, 0, 0], ["Rh", "3c", 0, 0.5, 0.5]], "relaxed_in": "B3LYP", "starting_structure": "a measured one from the Crystallography Open Database", "before_relaxation": {"space_group": "Pm-3m", "cell": {"a": 3.857}, "sites": [["Nb", "1a", 0, 0, 0], ["Rh", "3c", 0, 0.5, 0.5]]}}, "values": {"volume_Å3_per_atom": 14.86, "density_g_per_cm3": 11.22, "formation_energy_eV_per_atom": -0.697, "band_gap_eV": 0.0, "magnetic_order": "none"}, "measured": ["Measured at an unlisted temperature: a = 3.857 Å (Transactions of the Metallurgical Society of AIME 230, 1250, 1964; COD 1539040). The relaxed volume is 3.6% larger."], "notes_on_the_results": {"notes": ["Relaxed NbRh₃: space group Pm-3m, 4 atoms in the primitive cell, 14.86 Å³ per atom, 11.22 g/cm³", "Neighbours: Nb has 12 Rh at 2.76 Å [cuboctahedron]. Rh has 4 Nb at 2.76 Å and 8 Rh at 2.76 Å [cuboctahedron]. The shortest Nb–Nb distance is 3.90 Å.", "Formation energy: −0.697 eV per atom, from bcc Nb (space group Im-3m) and fcc Rh (space group Fm-3m).", "Magnetism: no moments. No lower state with moments came from a search in r²SCAN, or from a start with high spins in B3LYP.", "r²SCAN had relaxed the crystal to 14.45 Å³ per atom.", "Band gap (B3LYP): none, so it is a metal."]}, "run_times": {"this_calculation": ["r²SCAN single point, 6 runs (4 atoms): from 2 s (9×9×9 k-mesh, light settings) to 11 s (9×9×9 k-mesh, spin-polarised, light settings) on 4 vCPUs, summing to 35 s.", "r²SCAN relaxation, 2 runs (4 atoms, 4 steps): 12 s (686 k-points) and 45 s (3,456 k-points) on 4 vCPUs (Intel Xeon).", "B3LYP single point, 3 runs (4 atoms, 500 k-points): from 19 s to 65 s (spin-polarised) on 16 vCPUs, summing to 2.1 min.", "B3LYP relaxation (4 atoms, 500 k-points, 5 steps): 95 s on 16 vCPUs (AMD EPYC).", "Together these used 66 vCPU-minutes."]}}